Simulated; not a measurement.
{"formula": "LaOF", "space_group": "P4/nmm", "property": "surface energy and band edges", "of": {"face": "(1 0 1)", "termination": "OF, with La at 0.72 Å beneath it as cut"}, "method": {"name": "r²SCAN on a slab, with HSE06 for the band edges that are marked so", "program": "dft", "known_error": "In our tests on ten faces, ionisation energies were on average 0.4 eV off in HSE06 and 0.8 in r²SCAN, and up to 1.1 and 1.7 too low (MgO), and seven faces' affinities 0.3 and 0.4 eV off on average, and up to 0.9 and 1.2; the surface energy is untested."}, "notes": ["The band edges are the crystal's own, and leave out the face's states in the gap.", "The cut breaks 6.9 La–F (2.63 Å) and 6.9 La–O (2.39 Å) bonds per nm², for the two new faces together.", "The slab is bare and stoichiometric. A learned potential (PET-OMat) chose its cut and starting positions, from which r²SCAN relaxed it, with its middle held. A reconstruction may have been missed.", "The remaining notes are on the crystal's structure and ground state.", "The gap in r²SCAN is typically 20 to 30% too narrow, by our tests."], "structure": {"origin_choice": 2, "cell": {"a": 4.076, "c": 5.827}, "sites": [["La", "2c", 0.25, 0.25, 0.2156], ["O", "2a", 0.75, 0.25, 0], ["F", "2b", 0.75, 0.25, 0.5]], "relaxed_in": "r²SCAN", "starting_structure": "a calculated one from the Materials Project", "slab": {"atoms": 42, "thickness_A": 23.4, "surface_cell": {"a": 4.08, "b": 7.11, "gamma": 90.0}}}, "values": {"surface_energy_J_per_m2": 0.66, "ionisation_energy_eV": 5.97, "electron_affinity_eV": 0.92, "ionisation_energy_hse06_eV": 6.63, "electron_affinity_hse06_eV": 0.27, "gap_at_face_eV": 4.87, "filled_surface_states_above_valence_top_eV": 0.18, "tensile_surface_stress_averaged_over_directions_N_per_m": 1.7, "outer_atoms_move_out_from_slab_middle_A": {"O": -0.09, "F": -0.09}}, "ground_state": {"method": "r²SCAN", "program": "dft", "energy_above_hull_meV_per_atom": 0, "magnetic_order": "none"}, "run_times": {"this_property": ["The learned potential PET-OMat, first guess at the structure, which DFT may not use (6 atoms): 8 s on 4 vCPUs (AMD EPYC).", "The learned potential PET-OMat, screening and relaxations of candidate slabs, 3 runs (at most 128 atoms): from 32 s (1 face) to 2.1 min (12 faces) on 16 vCPUs, summing to 3.3 min.", "r²SCAN relaxation in a fixed cell, 2 runs (cell with vacuum): 23 s (18 atoms, 16 k-points, 4 steps) and 50 s (30 atoms, 12 k-points, 5 steps) on 4 vCPUs.", "r²SCAN relaxation in a fixed cell, 6 runs (cell with vacuum): from 13 s (24 atoms, 16 k-points, 4 steps) to 73 s (72 atoms, 8 k-points, 5 steps) on 16 vCPUs (AMD EPYC), summing to 3.0 min.", "r²SCAN single point, 12 runs: from 2 s (6 atoms, 5×5×5 k-mesh) to 82 s (30 atoms, 15 k-points, cell with vacuum) on 4 vCPUs, summing to 4.4 min.", "r²SCAN single point, 4 runs (cell with vacuum): from 15 s (36 atoms, 20 k-points) to 55 s (72 atoms, 10 k-points) on 16 vCPUs (AMD EPYC), summing to 1.9 min.", "r²SCAN single point with band energies, 4 runs (cell with vacuum): from 18 s (24 atoms, 25 k-points, bands at 39 k-points) to 2.4 min (72 atoms, 10 k-points, bands at 21 k-points) on 16 vCPUs (AMD EPYC), summing to 4.0 min.", "r²SCAN single point with band energies (6 atoms, 64 k-points, bands at 1 k-point): 5 s on 4 vCPUs (AMD EPYC).", "HSE06 single point with band energies (6 atoms, 64 k-points, bands at 4 k-points): 7 s on 16 vCPUs (AMD EPYC).", "HSE06 single point, 4 runs (cell with vacuum): from 78 s (18 atoms, 9 k-points) to 29 min (48 atoms, 6 k-points) on 16 vCPUs (AMD EPYC), summing to 41 min.", "Together these used 15 vCPU-hours.", "These runs were for 4 cuts of its faces together."]}}